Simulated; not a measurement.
{"formula": "Pb2ZrTiO6", "space_group": "I4mm", "property": "barrier to an ion's migration", "of": {"ion": "Pb", "charge": 2, "mechanism": "vacancy", "path": "the easiest that leads in all three directions"}, "method": {"name": "r²SCAN in a supercell, on paths from nudged elastic bands in the learned potential PET-MAD", "program": "The DFT code, with UPET 0.3.1 and ASE 3.30 for the paths", "known_error": "For doubly charged ions in crystals without moments we have compared only four barriers with measurements, which plain r²SCAN missed by 0.1 to 0.3 eV, three of them too low; the highest of those barriers is about 2.7 eV."}, "notes": ["The barrier is the least energy, above the lowest form of one isolated vacancy, at which the hops that were found join into one network in three directions. The energy to make the vacancy, its binding to other defects, and zero-point motion are left out.", "The supercell has 80 atoms and repeats every 11.4 Å, with the crystal's lattice held. The vacancy is made by removing Pb²⁺, against a uniform background charge, so no polaron goes with it.", "The potential's own values and the size corrections come from structures that the learned potential PET-MAD relaxed and DFT didn't. The potential was trained on r²SCAN, and has no notion of charge.", "Each energy has its own size correction, for the strain between the defect and its periodic copies, which the potential finds in a cell of 320 atoms. By a sum over point charges, the charge's interaction with its copies makes the barrier too high by about 0.9 eV divided by the static permittivity, which wasn't calculated.", "Fixed settings of the search for hops, unless a run says otherwise: BFGS relaxes the defect's forms to 0.015 eV/Å or for 150 steps, whichever comes first. A band starts with 5 to 9 images between its ends, and has springs of 1 eV/Å² and the improved tangent. FIRE moves it to 0.3 eV/Å or for 25 steps, and then, with its top image climbing and looser limits for the others, to 0.04 eV/Å or for 80 steps. A band that passes a resting place is split there. A top image that hasn't settled is then moved on its own, by BFGS. A hop is given up if its ends relax to other places, if over 0.12 eV/Å is left on its top image, or if an atom jumps over 2.2 Å between images. In a larger cell BFGS relaxes each form and saddle to 0.01 eV/Å or for 110 steps, with a saddle kept from moving along its band. Any band still running 120 minutes into the search is stopped, and so is any relaxation at 180 minutes.", "Fixed settings of DFT's correction of a hop: it takes up to 10 quasi-Newton steps, which start from the potential's force constants and move no atom over 0.2 Å. They end once the next is predicted to change the energy by under 0.02 eV, or 0.06 after the last that is allowed, and that change is added. A saddle whose first forces reach 0.15 eV/Å (rms) is also tested by a step off it, if any step is left.", "The values leave out spin–orbit coupling.", "The remaining notes are on the crystal's structure and ground state.", "The gap in r²SCAN is typically 20 to 30% too narrow, by our tests."], "caution": "Some of these results are doubtful; see the notes after them.", "structure": {"cell": {"a": 5.679, "c": 8.428}, "sites": [["Pb", "4b", 0, 0.5, 0], ["Zr", "2a", 0, 0, 0.2235], ["Ti", "2a", 0, 0, 0.7208], ["O", "2a", 0, 0, 0.4527], ["O", "2a", 0, 0, 0.9351], ["O", "8c", 0.2427, 0.2427, 0.6829]], "relaxed_in": "r²SCAN", "starting_structure": "an ordered model of a disordered alloy, made by putting other elements into a structure from the Materials Project or the Crystallography Open Database and relaxing it with the learned potential PET-OMat"}, "values": {"barrier_in_all_three_directions_eV": 3.53, "hops_calculated_in_DFT": [{"between": "two Pb sites", "length_Å": 4.21, "direction": "along c", "saddle_above_the_lowest_form_eV": 3.53}], "neighbours_of_the_moving_ion": {"at_the_limiting_saddle": "4 O at 2.31 to 2.36 Å and 2 Ti at 2.96 to 3.11 Å", "nearest_other_atom_there": "Zr at 3.02 Å", "nearest_O_there_had_they_not_moved": "1.89 to 2.14 Å", "nearest_O_when_it_is_on_its_lattice_site": "8 at 2.53 to 2.89 Å"}, "size_correction_in_the_barrier_eV": -0.13, "by_the_learned_potential_alone": {"barrier_in_all_three_directions_eV": 3.41, "energies_along_the_limiting_hop_without_size_correction_eV": [0.0, 0.31, 1.83, 3.55, 2.5, 1.17, 0.55, 0.22, 0.01], "limiting_hop_bows_by_Å": 0.2}}, "ground_state": {"method": "r²SCAN", "program": "dft", "energy_above_hull_meV_per_atom": 31, "magnetic_order": "none"}, "notes_on_the_results": {"notes": ["In PET-MAD the perfect supercell is slightly unstable: relaxed from small random shifts, its atoms end up to 0.19 Å from their sites, and its energy falls by 0.7 meV per atom, or 0.05 eV in all. The hops are those of the distorted supercell, with one of each kind standing for the rest.", "The path also needs 1 other kind of hop, with a lower saddle, which this calculation left to the potential.", "On the potential's vacancy and saddle, r²SCAN found forces of 0.15 eV/Å (rms). Relaxing them in r²SCAN moved atoms by up to 0.08 Å. That took 1 step for the vacancy and 2 steps for the saddle.", "The easiest path, which crosses the crystal in the ab plane, takes 2.62 eV, by a calculation that rests partly on structures which only the potential relaxed.", "The potential's own barrier is rough, as any over 3 eV is, since a potential learns few cells that are so squeezed.", "In the supercell the potential has 2.66 eV for the saddle that limits its own easiest path, and on the same structures, with no atom moved, a second potential, PET-OMat, has 2.55 eV.", "The search follows a limited number of forms and hops, and can miss a lower path. Of 5 candidate hops, 2 were followed to a saddle.", "The remaining notes are on the crystal's structure and ground state.", "Another structure of this formula, one from the Materials Project in space group P4mm, lies 10 meV per atom below the crystal."]}, "run_times": {"this_property": ["The learned potential PET-MAD, relaxations and nudged elastic bands for a vacancy's hops (79 atoms, at least 2 paths, minima and saddles relaxed again with 319 atoms): 5.2 min on 16 vCPUs (Intel Xeon).", "The learned potential PET-MAD, finite-difference Hessian to precondition DFT's steps, 2 runs (79 atoms): 68 s to 2.1 min each on 4 vCPUs.", "r²SCAN single point, 6 runs (79 atoms, 1 k-point, charged cell): 21 to 32 s each on 4 vCPUs, summing to 2.5 min.", "Together these used 1.8 vCPU-hours."]}}